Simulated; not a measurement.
{"formula": "Ba2V2Te2O11", "space_group": "P2_1/m", "property": "relaxed structure and ground state", "method": {"name": "PBEsol", "program": "VASP 6.6.1", "in_general": "The crystal is relaxed with density functional theory in VASP, a plane-wave PAW code, using PBEsol, a GGA functional, with spin. DFT starts from a learned potential's guess (PET-MAD or PET-OMat) where that lies near the starting structure, and from the starting structure too where the guess goes far. A few collinear magnetic orders are tried wherever a moment survives, and the relaxation keeps the starting symmetry unless such an order lowers it. All this is at 0 K, for perfectly ordered crystals, without zero-point energy, spin–orbit coupling, a Hubbard U or long-range dispersion forces. VASP gives the energies, forces and stresses, and our own optimiser moves the atoms and the cell, with the stress corrected for the finite cutoff."}, "values": {"volume_Å3_per_atom": 15.93, "density_g_per_cm3": 4.95, "formation_energy_eV_per_atom": -2.234, "band_gap_eV": 3.18, "least_direct_gap_eV": 3.21, "magnetic_order": "none"}, "structure": {"cell": {"a": 7.457, "b": 7.641, "c": 9.527, "beta": 93.65}, "sites": [["Ba", "2e", 0.1278, 0.25, 0.357], ["Ba", "2e", 0.8646, 0.25, 0.9243], ["V", "2e", 0.3913, 0.25, 0.0796], ["V", "2e", 0.6812, 0.25, 0.5131], ["Te", "4f", 0.2918, 0.0338, 0.7401], ["O", "2e", 0.1966, 0.25, 0.6463], ["O", "2e", 0.3436, 0.25, 0.8927], ["O", "2e", 0.4824, 0.25, 0.4274], ["O", "2e", 0.6204, 0.25, 0.1233], ["O", "2e", 0.6643, 0.25, 0.685], ["O", "4f", 0.0794, 0.519, 0.8223], ["O", "4f", 0.1953, 0.5671, 0.5482], ["O", "4f", 0.2982, 0.0736, 0.1472]], "relaxed_in": "PBEsol", "starting_structure": "a measured one from the Crystallography Open Database", "before_relaxation": {"space_group": "P2_1/m", "cell": {"a": 7.508, "b": 7.669, "c": 9.571, "beta": 93.57}, "sites": [["Ba", "2e", 0.128, 0.25, 0.3601], ["Ba", "2e", 0.8707, 0.25, 0.9299], ["V", "2e", 0.3898, 0.25, 0.077], ["V", "2e", 0.6846, 0.25, 0.5144], ["Te", "4f", 0.2884, 0.0362, 0.739], ["O", "2e", 0.1929, 0.25, 0.6481], ["O", "2e", 0.3382, 0.25, 0.8904], ["O", "2e", 0.4839, 0.25, 0.437], ["O", "2e", 0.6163, 0.25, 0.1204], ["O", "2e", 0.6766, 0.25, 0.6842], ["O", "4f", 0.0812, 0.5203, 0.8214], ["O", "4f", 0.1947, 0.5665, 0.5503], ["O", "4f", 0.2966, 0.0747, 0.1442]]}}, "measured": ["Measured at an unlisted temperature: a = 7.508 Å, b = 7.669 Å, c = 9.571 Å and β = 93.57° (Zhang et al., Inorganic Chemistry, 2010; COD 4317374). The relaxed volume is 1.5% smaller. In the measured cell, the relaxed fractional coordinates put every atom within 0.10 Å of its measured place."], "notes_on_the_results": {"notes": ["Relaxed Ba₂V₂Te₂O₁₁: space group P2_1/m, 34 atoms in the primitive cell, 15.93 Å³ per atom, 4.95 g/cm³", "Neighbours: Ba1 has 10 O at 2.69 to 3.05 Å. Ba2 has 8 O at 2.65 to 3.00 Å [1 more O at 3.60 Å]. V1 and V2 have 4 O at 1.65 to 1.79 Å [VO₄ tetrahedron, angles 102 to 113°]. Te has 4 O at 1.86 to 2.22 Å. O1 has 2 Te at 1.99 Å (112° apart) and 1 Ba at 2.77 Å. O2 has 1 V at 1.79 Å and 2 Te at 2.22 Å. O3, O4 and O5 have 1 V at 1.65 to 1.73 Å and 1 Ba at 2.65 to 2.71 Å. O6 has 1 Te at 1.86 Å and 3 Ba (1 at 2.82, 1 at 2.84 and 1 at 3.00 Å). O7 has 1 V at 1.79 Å, 1 Te at 2.07 Å (V–O–Te 115°) and 2 Ba at 2.97 and 3.05 Å. O8 has 1 V at 1.66 Å and 2 Ba at 2.78 and 2.82 Å. The shortest Ba–V distance is 3.39 Å.", "Formation energy: −2.234 eV per atom, from bcc Ba (space group Im-3m), bcc V (space group Im-3m), trigonal Te (space group P3_121) and O₂ molecules.", "Magnetism: no moments survive from a start with parallel spins.", "Band gap (PBEsol): 3.18 eV, indirect, from the zone-boundary point k = (0.5, 0, 0) to the zone-boundary point k = (0.5, 0, −0.5). The least direct gap is 3.21 eV, at a point near k = (0.42, 0, −0.32). Here k is in the reciprocal axes of the conventional cell."]}, "run_times": {"this_calculation": ["The learned potential PET-OMat, first guess at the structure, which DFT may not use (34 atoms): 14 s on 4 vCPUs (Intel Xeon).", "VASP, PBEsol single point, 2 runs (34 atoms): 3.0 min (12 k-points, spin-polarised, light settings) and 21 min (40 k-points) on 32 vCPUs.", "The learned potential PET-OMat, finite-difference Hessian to precondition DFT's relaxation (34 atoms): 17 s on 4 vCPUs (AMD EPYC).", "VASP, PBEsol relaxation (34 atoms, 12 k-points, 6 steps): 10 min on 32 vCPUs (Intel Xeon).", "VASP, PBEsol single point with band energies (34 atoms, 3×3×3 k-mesh, bands at 175 k-points): 30 min on 32 vCPUs (AMD EPYC).", "Together these used 34 vCPU-hours."]}}